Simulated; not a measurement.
{"formula": "C3H7KN8O4", "space_group": "P-1", "property": "effective masses", "method": {"name": "r²SCAN+rVV10 without spin–orbit coupling or phonons, as the bare bands' conductivity masses, averaged over each edge's carriers at 300 K", "program": "The DFT code and BoltzTraP2 26.3.1"}, "notes": ["A carrier's mass is the harmonic mean over directions.", "The distance to the next band is the least at one k-point, among the states within 0.1 eV of the edge.", "A density-of-states mass gives the effective density of states at 300 K, and can lie under the conductivity mass where a band isn't parabolic.", "Values are capped at 50 mₑ. A heavier mass is only rough, and the interpolation's noise can make it far too light.", "Coordinates of k are in the reciprocal axes of the conventional cell.", "The remaining notes are on the crystal's structure and ground state.", "The gap in r²SCAN+rVV10 is typically 20 to 30% too narrow, by our tests."], "caution": "Some of these results are doubtful; see the notes after them.", "structure": {"cell": {"a": 6.381, "b": 8.291, "c": 9.517, "alpha": 101.2, "beta": 108.54, "gamma": 93.87}, "sites": [["K", "2i", 0.2129, 0.1562, 0.2019], ["C", "2i", 0.1224, 0.5865, 0.3543], ["C", "2i", 0.2122, 0.8577, 0.4579], ["C", "2i", 0.2968, 0.0158, 0.5647], ["O", "2i", 0.1021, 0.4347, 0.3393], ["O", "2i", 0.2317, 0.9378, 0.9435], ["O", "2i", 0.2556, 0.3925, 0.0374], ["O", "2i", 0.4528, 0.7181, 0.1036], ["N", "2i", 0.0626, 0.6798, 0.2493], ["N", "2i", 0.1127, 0.8462, 0.3119], ["N", "2i", 0.2215, 0.7042, 0.4898], ["N", "2i", 0.3251, 0.666, 0.6302], ["N", "2i", 0.289, 0.1585, 0.5183], ["N", "2i", 0.3943, 0.0391, 0.7157], ["N", "2i", 0.3838, 0.2785, 0.6425], ["N", "2i", 0.4449, 0.2037, 0.7572], ["H", "2i", 0.037, 0.3608, 0.8638], ["H", "2i", 0.201, 0.6471, 0.6745], ["H", "2i", 0.3017, 0.9596, 0.8708], ["H", "2i", 0.3151, 0.8582, 0.9936], ["H", "2i", 0.3137, 0.5106, 0.0771], ["H", "2i", 0.3738, 0.5519, 0.6059], ["H", "2i", 0.3645, 0.3489, 0.992]], "relaxed_in": "r²SCAN+rVV10", "starting_structure": "a calculated one from the Materials Cloud three-dimensional crystals database, as copied in the data set Massive Atomic Diversity"}, "values": {"electron_mass_mₑ": 24, "electron_masses_by_direction_mₑ": {"at 10° from the normal to the ab plane": 12, "at 10° from a": 36, "at 11° from the normal to the ac plane": "over 50"}, "electron_mass_within_layers_mₑ": 22, "electron_density_of_states_mass_mₑ": 15, "effective_density_of_conduction_states_at_300_K_per_cm3": 1.5e+21, "conduction_bottom_at": "near k = (0.21, −0.12, 0.36)", "distance_to_the_next_conduction_band_eV": 0.0, "hole_mass_mₑ": 7.1, "hole_masses_by_direction_mₑ": {"at 8° from b": 3.5, "at 4° from a": 7.8, "normal to the ab plane": "over 50"}, "hole_mass_within_layers_mₑ": 6.6, "hole_density_of_states_mass_mₑ": 6.9, "effective_density_of_valence_states_at_300_K_per_cm3": 4.5e+20, "valence_top_at": "zone-boundary point k = (0, 0.5, −0.5)", "distance_to_the_next_valence_band_eV": 0.16}, "ground_state": {"method": "r²SCAN+rVV10", "program": "dft", "energy_above_hull_meV_per_atom": 278, "magnetic_order": "none"}, "notes_on_the_results": {"notes": ["The conduction band comes within 0.02 eV of its bottom at the zone-boundary point k = (0, 0.5, −0.5) too.", "Electrons, whose edge lies at a point near k = (0.21, −0.12, 0.36): 12.0 mₑ at 10° from the normal to the ab plane, 36.2 at 10° from a and 64 at 11° from the normal to the ac plane, with a harmonic mean of 23.8. Within the layers the mass runs from 13.0 mₑ at 3° from [101] to 62 at 3° from the normal to the ac plane, with a harmonic mean of 21.5, or 20.6 with the heavier counted as 50. Their band comes within 0.02 eV of that edge at the zone-boundary point k = (0, 0.5, −0.5), where the gap counts as direct. Their density-of-states mass, with all bands and valleys, is 15.0 mₑ. At the edge's own wavevector, the next band lies 0.10 eV higher. Among the states within 0.1 eV of the edge, that vertical distance falls to zero.", "Holes, whose edge lies at the zone-boundary point k = (0, 0.5, −0.5): 3.48 mₑ at 8° from b, 7.82 at 4° from a and 210 normal to the ab plane, with a harmonic mean of 7.15. Within the layers the mass runs from 3.52 mₑ at 2° from b to 49.5 at 11° from [101], with a harmonic mean of 6.57. Their density-of-states mass, with all bands and valleys, is 6.89 mₑ. At the edge's own wavevector, the next band lies 0.39 eV lower. Among the states within 0.1 eV of the edge, that vertical distance falls to about 0.16 eV."], "on_the_method": {"known_error": "We have no test on bands as narrow as its electrons' and holes', whose masses depend strongly on the functional, and whose real carriers often hop as small polarons."}}, "run_times": {"this_property": ["r²SCAN+rVV10 single point with band energies, 5 runs (46 atoms, 24 k-points): from 8 s (bands at 1 k-point) to 39 s (bands at 320 k-points) on 16 vCPUs (AMD EPYC), summing to 2.1 min.", "BoltzTraP2, band interpolation and Boltzmann transport (46 atoms, 6 bands, 330 irreducible k-points): 4 s on 4 vCPUs (AMD EPYC).", "Together these used 34 vCPU-minutes."]}}